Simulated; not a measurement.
{"material": "perovskite SrZrO₃ with 1 Ga for Zr and 1 F for O in 8 formula units, in the lowest arrangement found, stress-free", "wanted": "its permittivity, soft modes and gap, as a capacitor's dielectric", "series": ["perovskite SrMO₃ with 1 Ga for M and 1 F for O in 8 formula units, in the lowest arrangement found, stress-free: M changes", "perovskite AZrO₃ with 1 Ga for Zr and 1 F for O in 8 formula units, in the lowest arrangement found, stress-free: A changes", "perovskite SrZrO₃ with 1 M for Zr and 1 F for O in 8 formula units, in the lowest arrangement found, stress-free: M changes", "perovskite SrZrO₃ with 1 Ga for Zr in 8 formula units, made neutral, in the lowest arrangement found, stress-free: what makes it neutral changes"], "method": "Plane-wave PAW DFT in VASP 6.6.1 (a patched build, r10), at 0 K and without spin, in a neutral periodic cell, Sr₈Zr₇GaO₂₃F. It has a cutoff of 600 eV, mostly the GW potentials, a correction for Pulay stress, and 8 k-points, moved a quarter of a step off Γ. The learned potential PET-MAD relaxed all 3 distinct arrangements of the added and missing atoms. It then searched for distortions from 40 shaken starts, and PBEsol relaxed its lowest 3 minima and went on from the lowest. Each functional relaxed the atoms and the lattice itself, and went on downhill wherever a vibration at Γ was unstable, alone or with a strain, whose stiffness was taken from the learned potential. So only distortions with this cell's period were tried. Force constants are by central differences: along all 117 directions in PBEsol, and along the soft and polar ones (21 in r²SCAN+rVV10 and 24 in the LDA) in the others, with PBEsol's between the rest. Optical permittivities and Born charges are by perturbation theory, which VASP doesn't have for meta-GGAs. So each permittivity that is labelled r²SCAN+rVV10 has that functional's structure and forces, but PBEsol's optical part and Born charges on that structure. For fields of 1 MV/cm, the atoms are relaxed at fixed strain under the field's forces on their zero-field Born charges, with the symmetry that the field leaves. Gaps are on a finer mesh through Γ. A hybrid's is for the r²SCAN+rVV10 structure, as PBEsol's gap there plus the hybrid's change from it on a coarse mesh. The dielectric-dependent hybrid is PBE0 with its share of exact exchange set to 1 over PBEsol's mean optical permittivity there. In r²SCAN+rVV10 the force on an atom of Ga has a numerical ripple as it crosses the real-space grid. That was measured by sliding the whole crystal rigidly, at one k-point, and taken off the force constants, though some of it remains in the structure and in the values in a field. ", "definitions": "Permittivities are relative and at fixed strain, for one domain with classical ions at 0 K, and have no part from moving walls, hopping defects or carriers. a, b and c are the conventional axes of the ideal perovskite structure, as this cell deforms them. Where it shears them, values along a, b and c are along the three perpendicular directions that lie nearest to them. A mean is a third of the trace. A numerical range is for every force constant being 0.1 eV/Å² stiffer or softer, and a permittivity is given as over a value where a direction that carries a dipole is too flat to resolve. The permittivity between two fields is the change in electric displacement over the change in field, each applied to the relaxed cell. An axis's soft mode is the lowest transverse vibration that gives at least a tenth of the ions' permittivity along it, or else the one that gives most. Where several give about a tenth, a slight change in the forces can change which that is. A negative frequency is an imaginary one. A polar distortion is one that allows a polarisation which the ions on their ideal sites wouldn't, and may be only a dopant's off-centring. Shifts are from the nearest ideal sites, less the anions' mean shift. Their polarisation has no part from the electrons, and includes that of the atoms that move around a dopant or vacancy, which isn't ferroelectricity. Space groups hold within 0.012 Å, and coordinations are Hoppe's effective ones. A cell's framework is the bonds of the cations on Zr's sites, up to 1.3 times each one's mean length. The cell counts as its phase while it keeps most of the ideal framework's bonds, gains few others, and keeps roughly its shape, so it may be tilted, distorted, or rebuilt around a dopant.", "known_errors": ["Against measurements, where the first method is judged by marks that were set beforehand. In these checks alone, a cell with any polar distortion counts as having a 1/ε of 0, since none of the measured crystals is ferroelectric.", "1/ε of zirconates, hafnates, scandates and like perovskites at room temperature, in r²SCAN+rVV10, PBEsol and the LDA: 22 values are off by a mean 10%, 13% and 11%, or with signs −2.5%, −8% and −2.3% (mark 20%). That passes.", "1/ε between undoped oxides or their axes, in r²SCAN+rVV10, PBEsol and the LDA: 20 changes are off by 23%, 24% and 26% of their mean size (mark 50%); the sign is right in 20, 20 and 20 of 20 (mark 80%). That passes. Scored again afterwards, with each polar cell's own permittivity: 20 changes are off by 24%, 26% and 26% of their mean size; the sign is right in 20, 19 and 20 of 20.", "1/ε with doping or alloying, in rutile, perovskites and MgO, where Al in rutile has only a sign, in r²SCAN+rVV10, PBEsol and the LDA: 7 changes are off by 132%, 122% and 136% of their mean size (mark 50%); the sign is right in 8, 5 and 7 of 10 (mark 80%). That misses. Scored again afterwards, with each polar cell's own permittivity: 7 changes are off by 62%, 72% and 63% of their mean size; the sign is right in 8, 6 and 7 of 10.", "The permittivity in a field has no check against measurements for such oxides.", "Undoped oxides' soft modes at room temperature, in r²SCAN+rVV10, PBEsol and the LDA: 11 values are off by a mean 17%, 27% and 15%, or with signs −14%, −27% and −9% (mark 15%). That misses.", "Undoped oxides' lattice constants at room temperature, in r²SCAN+rVV10, PBEsol and the LDA: 12 values are off by a mean 0.2%, 0.3% and 1.2%, or with signs −0.2%, −0.3% and −1.2% (mark 0.5%). That passes.", "Undoped oxides' optical permittivity, which for the first method is PBEsol's on its structure, in r²SCAN+rVV10, PBEsol and the LDA: 7 values are off by a mean 15%, 16% and 15%, or with signs 15%, 16% and 15% (mark 10%). That misses.", "Undoped oxides' gaps, mostly optical ones, in HSE06, the dielectric-dependent hybrid, r²SCAN+rVV10, PBEsol and the LDA: 18 values are off by a mean 8%, 6%, 29%, 42% and 40%, or with signs −2.6%, 3.0%, −29%, −42% and −40% (mark 10%); 11 changes are off by 38%, 20%, 38%, 48% and 43% of their mean size (mark 50%); the sign is right in 10, 11, 10, 9 and 10 of 11 (mark 80%). That passes.", "A ferroelectric cell's permittivity is that of one frozen domain. So a dopant or strain that makes it more polar can lower it here, and yet raise it at room temperature, by bringing the Curie point nearer. No such permittivity has a check against measurements.", "A finer k-mesh moved a soft mode's force constant by up to 0.1 eV/Å² in rutile, anatase and SrTiO₃, which is about 3% of a permittivity of 100, and 30% of one of 1,000. Equivalent axes can differ by as much. Four cases were repeated whole on finer meshes, which moved their gaps by under 1%.", "In the first 63 repeats in Quantum ESPRESSO, with other potentials, PBEsol's 1/ε differed by a median 3%. Soft crystals differed more: KTaO₃'s permittivity was about 330 here and 2,500 there, and BaO's 109 and 75.", "A doped cell is one arrangement, and not an average over them. So the arrangement, and the cell's shape, can decide the sign of a change, and of a trend with the share.", "The learned potential slightly favours polar forms. Of the first 135 cells that were searched again from another seed, two ended lower, by 1 and 4 meV per formula unit. "], "doubts": ["Some of these results are doubtful; see the notes after them."], "static_permittivity_along_a_b_c": {"r²SCAN+rVV10": [29.7, 34.3, 29.6], "PBEsol": [31.3, 38.2, 31.3]}, "mean_static_permittivity": {"r²SCAN+rVV10": 31.2, "PBEsol": 33.6}, "principal_static_permittivities": {"r²SCAN+rVV10": [26.8, 29.1, 37.7], "PBEsol": [28.6, 31.1, 41.1]}, "optical_permittivity_along_a_b_c": {"PBEsol on the r²SCAN+rVV10 structure": [4.56, 4.47, 4.57], "PBEsol": [4.56, 4.46, 4.57]}, "along b (the most polarisable axis in PBEsol)": {"static_permittivity's_numerical_range": {"r²SCAN+rVV10": [33.1, 35.7], "PBEsol": [36.6, 39.9]}, "permittivity_between_fields_of_±1_MV_per_cm": {"r²SCAN+rVV10": 34.3, "PBEsol": 38.0}, "polarisation_gained_in_each_field_uC_per_cm2": {"r²SCAN+rVV10": [2.94, 2.95], "PBEsol": [3.3, 3.26]}, "energy_stored_in_each_field_J_per_cm3": {"r²SCAN+rVV10": [1.46, 1.48], "PBEsol": [1.65, 1.62]}}, "its_share_of_the_ions'_permittivity": {"r²SCAN+rVV10": [0.1, 0.12, 0.11], "PBEsol": [0.19, 0.1, 0.09]}, "the_cell's_lowest_and_highest_optical_vibration_per_cm": {"PBEsol": [69, 784]}, "gap_eV": {"r²SCAN+rVV10": 4.25, "PBEsol": 3.73, "HSE06": 5.32, "dielectric-dependent hybrid": 5.81}, "dielectric-dependent_hybrid's_share_of_exact_exchange": 0.221, "space_group": {"r²SCAN+rVV10": "P1, with a polar distortion", "PBEsol": "P1, with a polar distortion", "LDA": "P1, with a polar distortion"}, "a_b_c_A": {"r²SCAN+rVV10": [4.07, 4.096, 4.072], "PBEsol": [4.062, 4.087, 4.064]}, "angles_deg": {"r²SCAN+rVV10": [90.1, 90.2, 90.0], "PBEsol": [90.1, 90.4, 90.1]}, "volume_per_formula_unit_A3": {"r²SCAN+rVV10": 67.88, "PBEsol": 67.47}, "mean_polar_shift_of_Zr_along_a_b_c_A": {"r²SCAN+rVV10": [0.001, 0.024, 0.006], "PBEsol": [0.001, 0.023, 0.006]}, "polarisation_of_the_ions'_shifts_by_formal_charges_uC_per_cm2": {"r²SCAN+rVV10": 1.5, "PBEsol": 1.4}, "mean_angle_at_the_anions_that_join_octahedra_deg": {"r²SCAN+rVV10": 156.8, "PBEsol": 156.0}, "what_explains_them_in_r²SCAN+rVV10": {"by_element": {"Sr": {"mean_bond_A": 2.675, "shortest_bond_A": 2.49, "coordination": 8.0, "largest_shift_A": 0.21, "mean_PBEsol_born_charge_along_a_b_c_e": [2.5, 2.49, 2.51]}, "Zr": {"mean_bond_A": 2.089, "shortest_bond_A": 1.975, "coordination": 6.0, "largest_shift_A": 0.13, "mean_PBEsol_born_charge_along_a_b_c_e": [5.84, 5.7, 5.82]}, "Ga": {"mean_bond_A": 2.004, "shortest_bond_A": 1.929, "coordination": 5.7, "largest_shift_A": 0.13, "mean_PBEsol_born_charge_along_a_b_c_e": [3.96, 3.28, 4.0]}, "O": {"largest_shift_A": 0.5, "mean_PBEsol_born_charge_along_a_b_c_e": [-2.76, -2.64, -2.76]}, "F": {"largest_shift_A": 0.38, "mean_PBEsol_born_charge_along_a_b_c_e": [-1.35, -2.28, -1.26]}}, "framework's_bonds": {"ideal": 48, "lost": 0, "new": 0}, "valence_edge": {"over_the_mean_potential_at_the_oxygen_cores_eV": 121.7, "elements'_shares": {"O": 0.95}}, "conduction_edge": {"over_the_mean_potential_at_the_oxygen_cores_eV": 125.95, "elements'_shares": {"Zr": 0.86, "O": 0.07, "Sr": 0.07}}}, "changes": {"from": "perovskite SrZrO₃, stress-free", "1000 over the mean static permittivity": {"r²SCAN+rVV10": 3.0, "PBEsol": 3.0, "methods_agree_on_the_sign": "yes"}, "the permittivity between fields of ±1 MV/cm along the most polarisable axis": {"r²SCAN+rVV10": -1.6, "PBEsol": -1.4, "methods_agree_on_the_sign": "yes"}, "the gap, in eV": {"r²SCAN+rVV10": -0.05, "PBEsol": -0.03, "HSE06": -0.03, "dielectric-dependent hybrid": 0.04, "methods_agree_on_the_sign": "no"}}, "r²SCAN+rVV10_structure": {"cell_A": [[8.14, -0.004, -0.015], [-0.004, 8.191, -0.007], [-0.015, -0.007, 8.144]], "fractional_positions": {"Sr": "0.9924 0.9941 0.0149; 0.9850 0.9958 0.5119; 0.0112 0.5113 0.9852; 0.0163 0.5083 0.4969; 0.4795 0.9924 0.0035; 0.4862 0.9931 0.5208; 0.5181 0.5073 0.9894; 0.5061 0.5048 0.4838", "Zr": "0.2499 0.2490 0.2493; 0.2528 0.2655 0.7528; 0.2500 0.7508 0.2510; 0.7494 0.2501 0.2493; 0.7501 0.2497 0.7495; 0.7492 0.7515 0.2504; 0.7501 0.7511 0.7496", "Ga": "0.2529 0.7341 0.7529", "O": "0.2138 0.2085 0.9971; 0.0001 0.2042 0.2848; 0.2997 0.9995 0.2739; 0.2892 0.2770 0.5019; 0.0024 0.2788 0.7088; 0.2270 0.7816 0.9933; 0.9996 0.7947 0.2738; 0.2007 0.4994 0.2297; 0.2722 0.7234 0.5082; 0.0075 0.7220 0.7279; 0.2779 0.5028 0.7888; 0.7868 0.2971 0.9985; 0.4991 0.2965 0.2126; 0.7177 0.0001 0.1978; 0.7122 0.2055 0.4991; 0.4980 0.2083 0.7854; 0.7899 0.0003 0.7839; 0.7738 0.7064 0.9998; 0.4997 0.7047 0.2268; 0.7819 0.5012 0.2995; 0.7255 0.7964 0.4998; 0.4924 0.7835 0.7719; 0.7120 0.5001 0.7136", "F": "0.2220 0.9986 0.7117"}}, "notes_on_the_results": {"doubts": ["In r²SCAN+rVV10, PBEsol and the LDA the cell is polar, so its permittivity may be a frozen ferroelectric's, and far from that at room temperature."]}, "run_times": ["a search with the learned potential PET-MAD (40 atoms): 243 s on 16 vCPUs (AMD EPYC).", "PBEsol relaxation in VASP, 4 runs (40 atoms): 333 to 424 s each on 32 vCPUs (AMD EPYC, Intel Xeon).", "PBEsol forces on displaced atoms in VASP, 13 runs (40 atoms): 1,141 to 2,641 s each on 32 vCPUs (AMD EPYC, Intel Xeon).", "r²SCAN+rVV10 relaxation in VASP (40 atoms): 1,738 s on 32 vCPUs (AMD EPYC).", "PBEsol permittivity and Born charges by perturbation theory in VASP, 2 runs (40 atoms): 1,471 to 1,847 s each on 32 vCPUs (AMD EPYC, Intel Xeon).", "r²SCAN+rVV10 forces on displaced atoms in VASP, 9 runs (40 atoms): 785 to 1,660 s each on 32 vCPUs (AMD EPYC, Intel Xeon).", "r²SCAN+rVV10 forces on a crystal that slides across the grid in VASP, 2 runs (40 atoms): 722 to 2,031 s each on 16 vCPUs (AMD EPYC).", "r²SCAN+rVV10 relaxation under constant forces in VASP, 2 runs (40 atoms): 1,093 to 1,096 s each on 32 vCPUs (AMD EPYC).", "r²SCAN+rVV10 levels on a fine mesh in VASP (40 atoms): 820 s on 32 vCPUs (AMD EPYC).", "PBEsol relaxation under constant forces in VASP, 2 runs (40 atoms): 344 to 396 s each on 32 vCPUs (AMD EPYC, Intel Xeon).", "PBEsol levels on a fine mesh in VASP, 2 runs (40 atoms): 413 to 549 s each on 32 vCPUs (Intel Xeon).", "LDA relaxation in VASP (40 atoms): 398 s on 32 vCPUs (AMD EPYC).", "LDA forces on displaced atoms in VASP, 5 runs (40 atoms): 148 to 1,170 s each on 32 vCPUs (AMD EPYC, Intel Xeon).", "LDA permittivity and Born charges by perturbation theory in VASP (40 atoms): 1,553 s on 32 vCPUs (AMD EPYC).", "LDA relaxation under constant forces in VASP, 2 runs (40 atoms): 194 to 408 s each on 32 vCPUs (Intel Xeon).", "LDA levels on a fine mesh in VASP (40 atoms): 366 s on 32 vCPUs (Intel Xeon).", "HSE06 single point in VASP (40 atoms): 1,168 s on 32 vCPUs (AMD EPYC).", "dielectric-dependent hybrid single point in VASP (40 atoms): 1,128 s on 32 vCPUs (Intel Xeon)."]}